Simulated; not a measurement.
{"formula": "C13H13BrCuN2O2", "space_group": "P-1", "property": "orbital make-up of the electronic states", "method": {"name": "r²SCAN+rVV10, with Löwdin's projections of the states", "program": "our DFT code", "known_error": "In our tests on 61 crystals, our DFT code and VASP agreed within 0.05 eV on a centre and 1 point on a share nine times in ten, but another choice of orbitals often changes a share by 10 to 60% of itself, and typically moves a centre by 0.1 eV, or by 0.3 for an early metal's d and 0.7 for a metal's p."}, "notes": ["Our DFT code projects the states on free atoms' orbitals, made orthogonal by Löwdin's method, and our own script averages over energy, so counts and shares are approximate.", "A shell's centre is the mean energy of the middle 80% of its filled states, over all its element's atoms, and its marks are the means around their 10% and 90% points. Its count includes its share of the bonds, so a formally empty shell has one too.", "Energies are from the valence-band top, and states are counted down to −12 eV. A shell may have gaps between its marks, so its centre is a mean and needn't be a level. Weight in a distant band can pull a mark far out, and the centre too.", "The shares of the highest filled and the lowest empty state are means over any states that are degenerate with them. Those within 0.3 eV can differ, since a flatter band nearby can outweigh that state.", "The rest of the states lies in shells that aren't named, such as most elements' outer s, or in no orbital, as between the atoms. Most metals' empty p shells aren't projected on, so their neighbours' counts and shares take in part of that weight.", "These states are calculated without spin–orbit coupling, which would split Br 4p.", "The remaining notes are on the crystal's structure and ground state.", "r²SCAN binds monovalent Cu in oxides too weakly against divalent Cu and the metal, by about 0.1 eV for each Cu atom in our test against measurement. So it makes Cu₂O unstable against CuO and Cu, though the real one is stable. r²SCAN binds monovalent Cu in halides too weakly against divalent Cu and the metal, by 0.3 to 0.5 eV for each Cu atom in our tests against measurement. So it makes the real CuCl, CuBr and CuI unstable, and halides with less Cu too stable.", "Without a U, the gap in r²SCAN+rVV10 of a compound with moments on an open d shell can be several times too narrow.", "r²SCAN+rVV10 can choose the wrong magnetic order, or give one to a crystal that really has none."], "caution": "Some of these results are doubtful; see the notes after them.", "values": {"filled_shells": {"N 2p": {"electrons_per_atom": 3.5, "centre_eV": -5.47, "lower_mark_eV": -10.1, "upper_mark_eV": -2.0}, "H 1s": {"electrons_per_atom": 0.6, "centre_eV": -5.94, "lower_mark_eV": -9.6, "upper_mark_eV": -2.9}, "Cu 3d": {"electrons_per_atom": 9.3, "centre_eV": -2.56, "lower_mark_eV": -4.5, "upper_mark_eV": -1.2}, "C 2p": {"electrons_per_atom": 2.7, "centre_eV": -5.36, "lower_mark_eV": -9.6, "upper_mark_eV": -1.6}, "O 2p": {"electrons_per_atom": 4.7, "centre_eV": -3.87, "lower_mark_eV": -7.5, "upper_mark_eV": -0.9}, "Br 4p": {"electrons_per_atom": 5.6, "centre_eV": -1.53, "lower_mark_eV": -3.0, "upper_mark_eV": -0.8}}, "shares_within_0.3_eV_of_the_valence_band_top_percent": {"C 2p": 45, "O 2p": 21, "Cu 3d": 13, "Br 4p": 9, "N 2p": 9, "H 1s": 1, "the rest": 4}, "shares_within_0.3_eV_of_the_conduction_band_bottom_percent": {"Cu 3d": 42, "N 2p": 17, "C 2p": 17, "Br 4p": 8, "O 2p": 7, "H 1s": 1, "the rest": 7}, "shares_of_the_highest_filled_state_percent": {"C 2p": 66, "O 2p": 26, "Cu 3d": 4, "N 2p": 1, "Br 4p": 1, "the rest": 1}, "shares_of_the_lowest_empty_state_percent": {"Cu 3d": 52, "N 2p": 15, "Br 4p": 10, "O 2p": 8, "C 2p": 5, "H 1s": 2, "the rest": 8}}, "structure": {"cell": {"a": 6.714, "b": 9.133, "c": 10.5, "alpha": 100.1, "beta": 99.51, "gamma": 91.31}, "sites": [["N", "2i", 0.1586, 0.349, 0.2332], ["N", "2i", 0.2253, 0.429, 0.0203], ["H", "2i", 0.0761, 0.1461, 0.4565], ["H", "2i", 0.1117, 0.4074, 0.4233], ["H", "2i", 0.1114, 0.9375, 0.2715], ["H", "2i", 0.1729, 0.0031, 0.06], ["H", "2i", 0.2286, 0.2065, 0.9261], ["H", "2i", 0.2351, -0.0052, 0.6228], ["H", "2i", 0.2854, 0.3311, 0.7667], ["H", "2i", 0.3509, 0.8797, 0.9259], ["H", "2i", 0.368, 0.5031, 0.6206], ["H", "2i", 0.3838, 0.1551, 0.6122], ["H", "2i", 0.3954, 0.7747, 0.702], ["H", "2i", 0.4955, -0.0182, 0.6148], ["H", "2i", 0.4557, 0.8506, 0.1772], ["Cu", "2i", 0.2106, 0.5507, 0.1892], ["C", "2i", 0.1047, 0.1675, 0.3628], ["C", "2i", 0.124, 0.3145, 0.3455], ["C", "2i", 0.1218, 0.0531, 0.26], ["C", "2i", 0.1562, 0.0891, 0.1421], ["C", "2i", 0.1724, 0.2379, 0.131], ["C", "2i", 0.2099, 0.2867, 0.0129], ["C", "2i", 0.2668, 0.5098, 0.9273], ["C", "2i", 0.2843, 0.6657, 0.9764], ["C", "2i", 0.2981, 0.4507, 0.8004], ["C", "2i", 0.3327, 0.7602, 0.8923], ["C", "2i", 0.3442, 0.5464, 0.7195], ["C", "2i", 0.3593, 0.7004, 0.7659], ["C", "2i", 0.383, 0.0535, 0.6543], ["O", "2i", 0.2565, 0.7158, 0.0976], ["O", "2i", 0.4205, 0.085, 0.7936], ["Br", "2i", 0.206, 0.6986, 0.3948]], "relaxed_in": "r²SCAN+rVV10", "starting_structure": "a measured one from the Crystallography Open Database"}, "ground_state": {"method": "r²SCAN+rVV10", "program": "our DFT code", "energy_above_hull_meV_per_atom": 227, "magnetic_order": "antiferromagnetic", "kind_of_order_is_decided_in_this_method": false}, "notes_on_the_results": {"notes": ["What a shell has below the lowest energy that is counted, as in the 2s bands of N, O and F, is left out, so its count can be short. That limit may run through a band here, so the marks and centres of N 2p may depend on it.", "The remaining notes are on the crystal's structure and ground state.", "Its volume ends 6% smaller than in the measured structure from which it began. The calculation leaves out thermal and zero-point expansion.", "The magnetic order is undecided, since the lowest states are too close to rank with confidence."]}, "run_times": {"this_property": ["Our DFT code, r²SCAN+rVV10 single point with density of states (64 atoms, 36 k-points, 378-point k-mesh for the density of states, spin-polarised): 32 min on 16 vCPUs (Intel Xeon)."]}}